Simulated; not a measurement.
{"formula": "BaPtAuBi2", "space_group": "P2_1/m", "property": "plasma frequency and Fermi velocity", "method": {"name": "r²SCAN+rVV10", "program": "The DFT code and BoltzTraP2 26.3.1", "known_error": "In our tests on 28 metals, its plasma frequencies missed the measured ones by 13% in the median and were mostly too high, most of all in the magnets Fe and FeSn, at 1.7 and 2.6 times the measured."}, "notes": ["BoltzTraP2 interpolated the bands from 1575 irreducible k-points. The sums over the Fermi surface are at 300 K, without spin–orbit coupling. The plasma frequency is Drude's, unscreened. All electrons are taken to have one mean free path λ, which isn't calculated. Correlations that make electrons heavier are left out."], "structure": {"cell": {"a": 4.98, "b": 4.926, "c": 11.019, "beta": 91.3}, "sites": [["Ba", "2e", 0.2361, 0.25, 0.2463], ["Pt", "2e", 0.2526, 0.25, 0.6183], ["Au", "2e", 0.8022, 0.25, 1.0006], ["Bi", "2e", 0.2933, 0.25, 0.865], ["Bi", "2e", 0.748, 0.25, 0.501]], "relaxed_in": "r²SCAN+rVV10", "starting_structure": "a calculated one from the Open Quantum Materials Database"}, "values": {"plasma_frequency_eV": 3.46, "rms_fermi_velocity_1e5_m_per_s": 6.39, "resistivity_times_mean_free_path_1e-16_ohm_m2": 27.6, "lowest_plasma_frequency_eV": 2.5, "highest_plasma_frequency_eV": 4.09, "resistivity_times_mean_free_path_along_best_axis_1e-16_ohm_m2": 20.3, "resistivity_times_mean_free_path_along_worst_axis_1e-16_ohm_m2": 48.2}, "ground_state": {"method": "r²SCAN+rVV10", "program": "dft", "energy_above_hull_meV_per_atom": 0, "magnetic_order": "none"}, "notes_on_the_results": {"notes": ["The plasma frequency is 4.09 eV along b, 3.58 along a and 2.50 normal to the ab plane, with a root mean square of 3.46. On their own k-mesh, these sums have 0.30 states per eV and atom at the Fermi level.", "The resistivity times λ is 20.3 × 10⁻¹⁶ Ω m² along b, 25.8 along a and 48.2 normal to the ab plane, with a harmonic mean of 27.6."]}, "run_times": {"this_property": ["r²SCAN+rVV10 single point with band energies, 8 runs (10 atoms, 168 k-points): from 12 s (bands at 216 k-points) to 36 s (bands at 787 k-points) on 16 vCPUs (AMD EPYC), summing to 3.5 min.", "BoltzTraP2, band interpolation and Boltzmann transport, 4 runs (10 atoms): from 3 s (5 bands, 88 irreducible k-points) to 12 s (6 bands, 1,575 irreducible k-points) on 4 vCPUs (AMD EPYC), summing to 24 s.", "Together these used 58 vCPU-minutes."]}}